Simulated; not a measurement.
{"formula": "AgCu2AsS4", "space_group": "I-42m", "property": "quasiparticle band gap", "method": {"name": "G₀W₀ from r²SCAN with the DFT code's correction for the incomplete basis, without phonons or spin–orbit coupling, but for the values that name the coupling", "program": "The DFT code, with the basis correction from", "known_error": "In our tests on 40 compounds of Cu, G₀W₀ from r²SCAN with the basis correction and the self-energy's diagonal alone missed 26 measured band gaps by 0.3 eV on average (by 14% in the median) and by 0.8 at worst, and was too wide in 6 and too narrow in 20. It lay from 0.19 eV below to 0.78 eV above the 14 measured optical gaps, which excitons can lower, and differed from them by 7% in the median. Spin–orbit coupling was included in those tests."}, "notes": ["For the gap with spin–orbit coupling, each band edge is moved as the coupling moves it in r²SCAN."], "structure": {"cell": {"a": 5.53, "c": 10.172}, "sites": [["Ag", "2a", 0, 0, 0], ["Cu", "4d", 0, 0.5, 0.25], ["As", "2b", 0, 0, 0.5], ["S", "8i", 0.2265, 0.2265, 0.3661]], "relaxed_in": "r²SCAN", "starting_structure": "a calculated one from the Alexandria database"}, "values": {"band_gap_eV": 1.0, "gap_type": "direct", "valence_top_at": "Γ", "conduction_bottom_at": "Γ", "least_direct_gap_eV": 1.0, "numerical_error_eV": 0.26, "quasiparticle_weight_at_valence_top": 0.67, "quasiparticle_weight_at_conduction_bottom": 0.72, "gap_between_the_same_states_in_r²SCAN_eV": 0.4, "gap_between_the_same_states_with_bare_exchange_eV": 8.2, "band_gap_with_spin_orbit_eV": 0.99, "least_direct_gap_with_spin_orbit_eV": 0.99}, "ground_state": {"method": "r²SCAN", "program": "dft", "energy_above_hull_meV_per_atom": 21, "band_gap_eV": 0.41, "magnetic_order": "none"}, "notes_on_the_results": {"notes": ["On 75 k-points, with the screening and the empty bands cut off at 100 eV, G₀W₀'s gap is an unconverged 0.67 eV between the final edge states. Extrapolating the mesh, from 32 and 75 points, changes that by +0.06 eV. The DFT code's own correction for the incomplete basis, taken from two further runs on that finer mesh, one without it and one with it and with the program's own choice of bands and screening cutoff, changes it by +0.27 eV. The numerical error is about ±0.26 eV, mostly from the basis. The basis's share of that error isn't measured for this crystal, but is taken as 40% of the correction, and at least 0.25 eV.", "The compact d levels of Ag and Cu converge very slowly with the basis in GW, so where they form a band edge, the gap rests on the DFT code's correction for that basis, and may be off by a few tenths of an eV.", "Spin–orbit coupling changes r²SCAN's gap by under 0.02 eV.", "As is usual, this G₀W₀ takes only the self-energy's diagonal, and linearises the quasiparticle equation. The weights Z are from the runs without the basis correction.", "The DFT code gives the quasiparticle levels and their correction for the basis, and our own scripts extrapolate them in k-points and interpolate them onto a denser mesh of k-points."]}, "run_times": {"this_property": ["G₀W₀@r²SCAN quasiparticle energies with their ground state (8 atoms, 32 k-points, 401 bands, 100 eV screening cutoff): 21 s on 4 vCPUs (AMD EPYC).", "G₀W₀@r²SCAN quasiparticle energies with their ground state (8 atoms, 75 k-points, 401 bands, 100 eV screening cutoff): 19 s on 16 vCPUs (AMD EPYC).", "r²SCAN single point with band energies (8 atoms, 147 k-points, bands at 11 k-points): 12 s on 4 vCPUs (AMD EPYC).", "G₀W₀@r²SCAN quasiparticle energies without the basis correction, with their ground state (8 atoms, 75 k-points, 401 bands, 100 eV screening cutoff): 44 s on 4 vCPUs (Intel Xeon).", "G₀W₀@r²SCAN quasiparticle energies with the basis correction, with their ground state (8 atoms, 75 k-points, 259 bands, 100 eV screening cutoff): 54 s on 4 vCPUs (Intel Xeon).", "r²SCAN+SOC single point with band energies (8 atoms, 5×5×5 k-mesh, with a search for the band edges over many further k-points): 11 s on 16 vCPUs (AMD EPYC).", "Together these used 17 vCPU-minutes."]}}